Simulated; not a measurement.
{"series": "Loss of OiPr from W(OiPr)ₙCl₆₋ₙ as a radical, in the gas", "what_changes": "the number of OiPr ligands, n", "about": "These values are gathered from the members' own records, and the series may have further members that aren't given here. A pair of members is compared in the methods that have both. The methods disagree on it if two put it in opposite orders, each by more than any stated margin, and it's otherwise too close to tell if one is within that margin. Signs are counted likewise. A percentage is null where the mean size is within the margin. Agreement between methods doesn't show that they're right.", "quantities": [{"quantity": "the reaction's enthalpy at 298 K, in kJ/mol", "methods_and_checks": ["Single points, in Gaussian bases, on PBE0-D3(BJ) structures, with shared vibrational and spin–orbit terms. CCSD(T) is in a triple-zeta basis, with MP2's correction to quadruple zeta. A member may never have been made. The check that follows covers only the members that are marked as within it. On 30 measured transition metals' bond enthalpies (nearly all to F, Cl or methyl, and none of them to Zr or Hf), ωB97M-V is off by a mean of 18 kJ/mol (4.8%), and passes the marks that were set beforehand."], "members": [{"member": "WCl5(OiPr)", "note": "ωB97M-V's reaction energy is 34 kJ/mol below CCSD(T)'s 313 (both electronic), so the main value is unsure. WCl5 has a degenerate ground state, whose spin–orbit lowering (about 13 kJ/mol to first order) is treated only roughly, and may be missed in part or wholly. Every method shares that error.", "ωB97M-V": 258.4, "PBE0-D3(BJ)": 271.0, "r²SCAN-D4": 291.8, "ωB97M(2)": 294.3, "CCSD(T)": 292.6}, {"member": "WCl4(OiPr)2", "note": "ωB97M-V's reaction energy is 39 kJ/mol below CCSD(T)'s 322 (both electronic), so the main value is unsure.", "ωB97M-V": 267.3, "PBE0-D3(BJ)": 279.2, "r²SCAN-D4": 302.9, "ωB97M(2)": 304.6, "CCSD(T)": 306.0}, {"member": "WCl3(OiPr)3", "ωB97M-V": 281.6, "PBE0-D3(BJ)": 287.7, "r²SCAN-D4": 310.3, "ωB97M(2)": 316.4}, {"member": "WCl2(OiPr)4", "ωB97M-V": 307.9, "PBE0-D3(BJ)": 308.2, "r²SCAN-D4": 330.9, "ωB97M(2)": 338.0}, {"member": "WCl(OiPr)5", "ωB97M-V": 307.8, "PBE0-D3(BJ)": 312.0, "r²SCAN-D4": 333.7, "ωB97M(2)": 333.0}, {"member": "W(OiPr)6", "ωB97M-V": 315.2, "PBE0-D3(BJ)": 308.8, "r²SCAN-D4": 336.6, "ωB97M(2)": 335.9}], "agreement": {"margin": 4.0, "all methods": {"on_each_member's_sign": {"agree": 6, "disagree": 0}, "on_each_pair's_order": {"agree": 12, "disagree": 0, "too_close_to_tell": 3}}, "PBE0-D3(BJ) against ωB97M-V": {"on_each_member's_sign": {"agree": 6, "disagree": 0}, "on_each_pair's_order": {"agree": 12, "disagree": 0, "too_close_to_tell": 3}, "mean_difference": 4.78, "mean_absolute_difference_as_percent_of_the_mean_size": 2.4, "mean_absolute_difference_in_changes_between_members_as_percent_of_their_mean_size": 30.5}, "r²SCAN-D4 against ωB97M-V": {"on_each_member's_sign": {"agree": 6, "disagree": 0}, "on_each_pair's_order": {"agree": 13, "disagree": 0, "too_close_to_tell": 2}, "mean_difference": 28.0, "mean_absolute_difference_as_percent_of_the_mean_size": 9.7, "mean_absolute_difference_in_changes_between_members_as_percent_of_their_mean_size": 24.3}, "ωB97M(2) against ωB97M-V": {"on_each_member's_sign": {"agree": 6, "disagree": 0}, "on_each_pair's_order": {"agree": 12, "disagree": 0, "too_close_to_tell": 3}, "mean_difference": 30.7, "mean_absolute_difference_as_percent_of_the_mean_size": 10.6, "mean_absolute_difference_in_changes_between_members_as_percent_of_their_mean_size": 27.7}, "CCSD(T) against ωB97M-V": {"on_each_member's_sign": {"agree": 2, "disagree": 0}, "on_each_pair's_order": {"agree": 1, "disagree": 0}, "mean_difference": 36.5, "mean_absolute_difference_as_percent_of_the_mean_size": 13.9, "mean_absolute_difference_in_changes_between_members_as_percent_of_their_mean_size": 50.6}}}, {"quantity": "the length of the bond that breaks, in Å", "methods_and_checks": ["Relaxed in PBE0-D3(BJ), in the DFT code. On 33 measured gas-phase bond lengths, PBE0-D3(BJ) is off by a mean of 0.009 Å (0.5%), and passes the marks that were set beforehand."], "members": [{"member": "WCl5(OiPr)", "PBE0-D3(BJ)": 1.801}, {"member": "WCl4(OiPr)2", "PBE0-D3(BJ)": 1.819}, {"member": "WCl3(OiPr)3", "PBE0-D3(BJ)": 1.84}, {"member": "WCl2(OiPr)4", "PBE0-D3(BJ)": 1.848}, {"member": "WCl(OiPr)5", "PBE0-D3(BJ)": 1.89}, {"member": "W(OiPr)6", "PBE0-D3(BJ)": 1.917}]}]}